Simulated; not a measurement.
{"material": "amorphous Tm₂O₃ on monolayer WS₂", "family": "amorphous insulators on monolayer channels", "design": {"channel": "WS2", "host": "Tm", "guest": null, "share": 0.3, "nitrogen": 0}, "what": "one periodic stack of partly crystallised Tm₂O₃ and monolayer WS₂, with two interfaces", "formula": "Tm44W12H8O70S24", "method": "A stack is periodic, with one perfect trigonal prismatic sheet of 12 formula units between the two faces of a film of the insulator. The film was melted and quenched alone by the learned potential PET-MAD, with every mass set to 25 u, and four hydrogens on each face, which extra anions balance (two H₂O in an oxide). Restraints kept it within 21 Å, the anions apart, and each hydrogen on an anion near its face. That potential, with D3's dispersion, laid the sheet on the film and set the stack's height. Then r²SCAN+rVV10 relaxed its atoms for up to about eight steps at Γ, and r²SCAN at one other k-point lined up the sheet and the film's middle by the potentials at their atoms. The insulator's edges are medians over 6 cells of the glass alone, which PET-MAD quenched and r²SCAN relaxed. They are from PBE0 with 1/ε∞ of exact exchange, in one snapshot of PET-MAD's zero-point and 300 K vibrations. The sheet is cut from the 2H crystal, as r²SCAN+rVV10 relaxes that. Its edges are the free sheet's in HSE06, each moved as spin–orbit coupling moves r²SCAN's. The code is our DFT code, but for the crystal, the spin–orbit shifts and the glass's ε∞, which are VASP's.", "check_against_measurements": {"summary": "This method failed its check, against 20 barriers for holes by photoemission on MoS₂ and WS₂ of one or more layers. A change of insulator was 1.31 eV off (root mean square), where 0.5 was allowed and predicting no change gives 1.28. The values were 1.0 eV off, and the worst, one each of TiO₂ and ZnO, 2.5 eV. Three changes of channel on silica were 0.95 eV off, against 0.57. Six conduction edges by internal photoemission were from 0.4 eV too low to 1.4 eV too high. These figures are from before hydrogen was tethered to the anions in the melt. The channel's gap, which the barrier for electrons subtracts, is unchecked, as are the density, the permittivity and the bonds.", "properties": {}}, "known_limit": "Where our DFT code holds a lanthanide's 4f shell in the core, it uses pslibrary's PAW files with an added f projector. That projector was set by agreement with VASP, so a repeat in VASP isn't wholly independent.", "caveats": ["The barriers rest on the dipoles of the film's faces, which the potential and the assumed amount of hydrogen set, and the standard errors leave that out. The potential feels no long-range field, and nothing keeps a film unpolarised. So a stack's barriers are for the film's middle, between faces whose own can differ by 2 eV. An insulator that is grown on a sheet may meet it quite differently, and its screening of the sheet's gap isn't included.", "A stack has a gap if r²SCAN gives it over 0.3 eV at its one k-point. The others are averaged in, and the mean is unsound if they are the majority.", "The learned potential treated Tm as Lu. DFT has Tm with its 4f shell in the core, so the edges leave out any 4f levels.", "By our own rule, a cell is partly crystallised if its cations' strongest Bragg peak is over half a perfect crystal's. Glassy ones have 0.15 to 0.4 of it, and some lie between.", "The hybrid's gaps of these glasses can miss those of real films by about 2 eV either way. Silica's is 9.9 eV against a measured 8.9 (Afanas'ev and Stesmans, 2000).", "The quick quench leaves defects in some films, such as molecules of water, or silicon with under four anions."], "this_stack": {"electron_barrier_ev": 2.632, "hole_barrier_ev": 0.934, "r2scan_gap_at_one_k_point_ev": 2.087}, "mean_of_all_stacks": {"electron_barrier_ev": 2.866, "hole_barrier_ev": 0.7, "percent_with_a_gap": 100.0}, "partly_crystallised": true, "strongest_bragg_peak_of_the_cations": 0.512, "closest_pair_across_without_hydrogen": {"atoms": "S–O", "angstrom": 2.87}, "hydrogens_on_no_anion": 0, "oxygens_with_two_or_more_hydrogens": 0, "quench_ps": 15.0, "structure_from_learned_potential": {"lattice_angstrom": [[10.97, 0.0, 0.0], [-5.485, 9.5, 0.0], [0.0, 0.0, 25.0]], "sites_fractional": [["W", 0.1449, 0.6401, 0.0751], ["S", 0.8148, 0.3081, 0.0121], ["S", 0.8098, 0.3067, 0.1373], ["W", 0.3116, 0.9721, 0.0729], ["S", 0.979, 0.6386, 0.0116], ["S", 0.9775, 0.6406, 0.1368], ["W", 0.144, 0.1394, 0.0741], ["S", 0.8101, 0.8059, 0.0118], ["S", 0.8128, 0.8067, 0.1364], ["W", 0.3118, 0.4736, 0.0752], ["S", 0.9775, 0.1399, 0.0125], ["S", 0.9772, 0.1371, 0.1374], ["W", 0.4775, 0.8067, 0.0749], ["S", 0.1446, 0.4724, 0.0135], ["S", 0.1452, 0.4738, 0.1382], ["W", 0.478, 0.3064, 0.0726], ["S", 0.1438, 0.9728, 0.0111], ["S", 0.1427, 0.9699, 0.1347], ["W", 0.6445, 0.6394, 0.0747], ["S", 0.31, 0.3074, 0.0116], ["S", 0.3122, 0.3058, 0.1359], ["W", 0.8107, 0.9728, 0.0746], ["S", 0.4777, 0.6395, 0.0125], ["S", 0.4795, 0.641, 0.1375], ["W", 0.647, 0.1403, 0.073], ["S", 0.311, 0.8046, 0.0117], ["S", 0.3109, 0.8086, 0.1371], ["W", 0.8118, 0.4732, 0.0744], ["S", 0.4786, 0.1394, 0.0102], ["S", 0.4815, 0.1405, 0.1335], ["W", 0.9769, 0.8045, 0.0734], ["S", 0.6459, 0.4743, 0.0113], ["S", 0.6419, 0.4698, 0.1358], ["W", 0.9777, 0.3058, 0.0758], ["S", 0.6446, 0.9714, 0.0116], ["S", 0.6444, 0.9752, 0.1367], ["O", 0.4951, 0.5614, 0.5499], ["Tm", 0.5149, 0.169, 0.6506], ["O", 0.4901, 0.6866, 0.3384], ["Tm", 0.904, 0.4222, 0.6278], ["O", 0.7662, 0.6029, 0.2404], ["Tm", 0.3971, 0.3582, 0.5023], ["Tm", 0.4711, 0.9591, 0.4788], ["O", 0.0758, 0.2019, 0.2625], ["O", 0.3699, 0.8612, 0.2789], ["O", 0.1162, 0.0582, 0.6511], ["Tm", 0.6495, 0.4779, 0.5973], ["O", 0.3303, 0.9266, 0.4181], ["O", 0.6367, 0.4361, 0.5018], ["O", 0.2286, 0.6178, 0.8947], ["O", 0.6882, 0.8598, 0.251], ["O", 0.6834, 0.2853, 0.5944], ["O", 0.2092, 0.548, 0.5669], ["Tm", 0.3448, 0.3339, 0.7416], ["Tm", 0.0088, 0.657, 0.7289], ["O", 0.1871, 0.8442, 0.7624], ["Tm", 0.7405, 0.4106, 0.2769], ["O", 0.6972, 0.1262, 0.4753], ["O", 0.0825, 0.6245, 0.6571], ["Tm", 0.6626, 0.8213, 0.3913], ["O", 0.2676, 0.4919, 0.7735], ["O", 0.7582, 0.7126, 0.5814], ["Tm", 0.0577, 0.678, 0.5105], ["Tm", 0.7086, 0.6254, 0.7178], ["Tm", 0.714, 0.1933, 0.3725], ["Tm", 0.7587, 0.046, 0.7098], ["Tm", 0.3192, 0.2689, 0.2817], ["O", 0.2775, 0.1184, 0.496], ["Tm", 0.7303, 0.6733, 0.4955], ["Tm", 0.7964, 0.3352, 0.8055], ["Tm", 0.5861, 0.9749, 0.2714], ["Tm", 0.2177, 0.924, 0.2735], ["O", 0.8873, 0.5338, 0.559], ["O", 0.739, 0.6818, 0.3512], ["O", 0.8141, 0.3767, 0.883], ["O", 0.4025, 0.6997, 0.6484], ["O", 0.6684, 0.812, 0.7105], ["O", 0.4361, 0.2902, 0.6013], ["O", 0.7987, 0.8852, 0.4671], ["O", 0.7878, 0.4336, 0.3592], ["Tm", 0.3504, 0.7926, 0.3613], ["Tm", 0.2213, 0.6297, 0.816], ["Tm", 0.3997, 0.6672, 0.5099], ["Tm", 0.3627, 0.5098, 0.3906], ["O", 0.5755, 0.0552, 0.7042], ["O", 0.0011, 0.1661, 0.4653], ["O", 0.2916, 0.091, 0.3245], ["O", 0.285, 0.4709, 0.4689], ["Tm", 0.1193, 0.4015, 0.291], ["O", 0.7751, 0.4949, 0.6718], ["O", 0.9401, 0.8026, 0.7039], ["O", 0.346, 0.4848, 0.2531], ["Tm", 0.0887, 0.3653, 0.5076], ["O", 0.9428, 0.741, 0.4592], ["O", 0.5809, 0.8693, 0.5452], ["Tm", 0.3371, 0.4744, 0.6149], ["Tm", 0.7997, 0.0384, 0.5239], ["Tm", 0.0599, 0.3234, 0.7469], ["Tm", 0.9612, 0.8212, 0.3594], ["O", 0.1375, 0.1753, 0.7672], ["O", 0.0972, 0.0141, 0.4021], ["O", 0.2079, 0.2943, 0.5621], ["O", 0.4124, 0.7968, 0.7826], ["Tm", 0.2641, 0.7616, 0.61], ["Tm", 0.9473, 0.8612, 0.6183], ["Tm", 0.247, 0.0881, 0.5806], ["O", 0.3996, 0.3388, 0.4176], ["O", 0.9256, 0.2617, 0.6756], ["O", 0.223, 0.3271, 0.3459], ["Tm", 0.0271, 0.1873, 0.62], ["O", 0.2923, 0.7901, 0.5221], ["Tm", 0.4524, 0.6679, 0.7323], ["O", 0.6809, 0.1952, 0.2847], ["O", 0.3596, 0.991, 0.6152], ["O", 0.4665, 0.7861, 0.4374], ["O", 0.3195, 0.1166, 0.2271], ["O", 0.0933, 0.8488, 0.5655], ["O", 0.5481, 0.5575, 0.6552], ["Tm", 0.7651, 0.3348, 0.512], ["O", 0.018, 0.4928, 0.7764], ["O", 0.3713, 0.1488, 0.723], ["O", 0.5427, 0.4137, 0.3062], ["O", 0.5753, 0.6088, 0.436], ["O", 0.8025, 0.5476, 0.7812], ["Tm", 0.0055, 0.5241, 0.3792], ["Tm", 0.9118, 0.9911, 0.2601], ["O", 0.5635, 0.2263, 0.4114], ["O", 0.0, 0.8671, 0.2728], ["Tm", 0.6033, 0.6401, 0.2802], ["O", 0.8493, 0.184, 0.7774], ["O", 0.5644, 0.1673, 0.8168], ["Tm", 0.619, 0.781, 0.6184], ["O", 0.5252, 0.5271, 0.7628], ["O", 0.9794, 0.4957, 0.2756], ["Tm", 0.6145, 0.4467, 0.393], ["O", 0.9131, 0.2634, 0.5616], ["O", 0.9835, 0.4736, 0.4651], ["O", 0.599, 0.9716, 0.3556], ["O", 0.2098, 0.5643, 0.3594], ["O", 0.9506, 0.3032, 0.3582], ["O", 0.8104, 0.9883, 0.6299], ["O", 0.8712, 0.9767, 0.3441], ["O", 0.214, 0.349, 0.6787], ["Tm", 0.332, 0.1166, 0.4065], ["Tm", 0.0302, 0.1646, 0.3816], ["Tm", 0.1365, 0.0037, 0.7302], ["O", 0.1045, 0.7438, 0.3446], ["Tm", 0.4239, 0.9926, 0.7661], ["O", 0.9894, 0.0255, 0.5578], ["Tm", 0.0371, 0.9749, 0.4821], ["H", 0.0286, 0.5977, 0.2759], ["H", 0.3362, 0.1278, 0.1894], ["H", 0.8568, 0.6892, 0.2394], ["H", 0.3431, 0.5024, 0.2154], ["H", 0.558, 0.1725, 0.855], ["H", 0.7932, 0.5776, 0.8164], ["H", 0.2315, 0.5881, 0.9302], ["H", 0.8434, 0.3843, 0.9193]]}, "structure_after_r2scan": {"lattice_angstrom": [[10.97, 0.0, 0.0], [-5.485, 9.5, 0.0], [0.0, 0.0, 25.0]], "sites_fractional": [["W", 0.0892, 0.6049, 0.0642], ["S", 0.7572, 0.2717, 0.0018], ["S", 0.7551, 0.2713, 0.1277], ["W", 0.2564, 0.9382, 0.0642], ["S", 0.9224, 0.6041, 0.0013], ["S", 0.923, 0.6046, 0.127], ["W", 0.0887, 0.1046, 0.0644], ["S", 0.7555, 0.7712, 0.0015], ["S", 0.7559, 0.7706, 0.1273], ["W", 0.2548, 0.438, 0.064], ["S", 0.9219, 0.1047, 0.0021], ["S", 0.9219, 0.1029, 0.128], ["W", 0.422, 0.7725, 0.0645], ["S", 0.0867, 0.4365, 0.0018], ["S", 0.0898, 0.4388, 0.1277], ["W", 0.4229, 0.2714, 0.0636], ["S", 0.089, 0.938, 0.0015], ["S", 0.0877, 0.9359, 0.1265], ["W", 0.5897, 0.6044, 0.0644], ["S", 0.2548, 0.2711, 0.0012], ["S", 0.2569, 0.2733, 0.1263], ["W", 0.7554, 0.9373, 0.0647], ["S", 0.4227, 0.6055, 0.0018], ["S", 0.4226, 0.6053, 0.1265], ["W", 0.5902, 0.105, 0.0639], ["S", 0.2557, 0.772, 0.0016], ["S", 0.2552, 0.7718, 0.1275], ["W", 0.756, 0.4379, 0.0644], ["S", 0.423, 0.1043, 0.0009], ["S", 0.4252, 0.1053, 0.126], ["W", 0.9216, 0.7703, 0.064], ["S", 0.5902, 0.4384, 0.0012], ["S", 0.5882, 0.4367, 0.1271], ["W", 0.9222, 0.2709, 0.0654], ["S", 0.5894, 0.9375, 0.0015], ["S", 0.5889, 0.939, 0.1275], ["O", 0.5183, 0.5703, 0.5532], ["Tm", 0.5321, 0.1753, 0.6545], ["O", 0.5054, 0.6974, 0.3403], ["Tm", 0.9222, 0.4301, 0.6301], ["O", 0.7659, 0.6006, 0.2343], ["Tm", 0.4185, 0.3721, 0.5027], ["Tm", 0.4837, 0.9717, 0.4819], ["O", 0.0871, 0.2126, 0.2603], ["O", 0.384, 0.869, 0.2792], ["O", 0.1381, 0.0689, 0.6547], ["Tm", 0.6701, 0.491, 0.6027], ["O", 0.3457, 0.9361, 0.4202], ["O", 0.6541, 0.4453, 0.5028], ["O", 0.2126, 0.6079, 0.8989], ["O", 0.7044, 0.869, 0.2503], ["O", 0.7018, 0.2987, 0.5983], ["O", 0.2371, 0.5593, 0.5712], ["Tm", 0.3624, 0.3408, 0.7435], ["Tm", 0.0166, 0.6613, 0.7279], ["O", 0.2001, 0.8462, 0.7673], ["Tm", 0.7565, 0.4219, 0.28], ["O", 0.7167, 0.1365, 0.4767], ["O", 0.1004, 0.6417, 0.6557], ["Tm", 0.6784, 0.8311, 0.3946], ["O", 0.278, 0.5112, 0.7793], ["O", 0.7771, 0.7251, 0.585], ["Tm", 0.0746, 0.6894, 0.5132], ["Tm", 0.7241, 0.64, 0.7249], ["Tm", 0.7308, 0.2019, 0.3764], ["Tm", 0.7775, 0.0558, 0.717], ["Tm", 0.3313, 0.2752, 0.2816], ["O", 0.304, 0.1341, 0.498], ["Tm", 0.7478, 0.682, 0.4994], ["Tm", 0.8126, 0.3504, 0.8094], ["Tm", 0.601, 0.9842, 0.2734], ["Tm", 0.2258, 0.9264, 0.2771], ["O", 0.9032, 0.546, 0.5618], ["O", 0.7508, 0.6882, 0.3525], ["O", 0.8609, 0.4131, 0.8866], ["O", 0.4238, 0.7101, 0.6549], ["O", 0.6844, 0.8227, 0.7194], ["O", 0.4553, 0.3043, 0.6116], ["O", 0.8187, 0.8937, 0.4698], ["O", 0.8059, 0.4436, 0.3619], ["Tm", 0.3665, 0.8015, 0.3631], ["Tm", 0.2253, 0.6493, 0.818], ["Tm", 0.4251, 0.6796, 0.512], ["Tm", 0.3767, 0.5169, 0.3918], ["O", 0.5923, 0.0642, 0.711], ["O", 0.0215, 0.1776, 0.4696], ["O", 0.3235, 0.1043, 0.3231], ["O", 0.3039, 0.4814, 0.4713], ["Tm", 0.1293, 0.4089, 0.2932], ["O", 0.8026, 0.5128, 0.678], ["O", 0.9555, 0.816, 0.7076], ["O", 0.3637, 0.4928, 0.2527], ["Tm", 0.1102, 0.3767, 0.5126], ["O", 0.9578, 0.7431, 0.4573], ["O", 0.6006, 0.8794, 0.5506], ["Tm", 0.3608, 0.4821, 0.6188], ["Tm", 0.8181, 0.0485, 0.526], ["Tm", 0.0784, 0.3366, 0.7517], ["Tm", 0.974, 0.8241, 0.3659], ["O", 0.1557, 0.1863, 0.7712], ["O", 0.1166, 0.024, 0.4045], ["O", 0.2296, 0.303, 0.5659], ["O", 0.4288, 0.8104, 0.7916], ["Tm", 0.2909, 0.7686, 0.6132], ["Tm", 0.9679, 0.8737, 0.6203], ["Tm", 0.2691, 0.1069, 0.5833], ["O", 0.4163, 0.3491, 0.418], ["O", 0.941, 0.2713, 0.6804], ["O", 0.2361, 0.3317, 0.3455], ["Tm", 0.0444, 0.1971, 0.6252], ["O", 0.3095, 0.7974, 0.5247], ["Tm", 0.4659, 0.6802, 0.7395], ["O", 0.6993, 0.2069, 0.286], ["O", 0.3782, 0.0009, 0.6161], ["O", 0.4851, 0.801, 0.4396], ["O", 0.2829, 0.1062, 0.222], ["O", 0.1062, 0.8716, 0.5591], ["O", 0.5725, 0.5723, 0.6603], ["Tm", 0.7824, 0.3459, 0.514], ["O", 0.0269, 0.502, 0.777], ["O", 0.3858, 0.1522, 0.728], ["O", 0.5569, 0.4226, 0.3081], ["O", 0.5897, 0.6196, 0.4401], ["O", 0.8197, 0.5649, 0.7879], ["Tm", 0.0218, 0.5324, 0.3843], ["Tm", 0.9254, 0.9987, 0.2657], ["O", 0.5832, 0.2387, 0.4149], ["O", 0.008, 0.8696, 0.2779], ["Tm", 0.6151, 0.6467, 0.2819], ["O", 0.8671, 0.1991, 0.7836], ["O", 0.5812, 0.18, 0.8251], ["Tm", 0.6407, 0.7936, 0.6242], ["O", 0.5355, 0.5349, 0.768], ["O", 0.9957, 0.5108, 0.2762], ["Tm", 0.6334, 0.4595, 0.396], ["O", 0.9316, 0.2754, 0.5663], ["O", 0.9994, 0.4802, 0.4697], ["O", 0.6131, 0.9812, 0.3569], ["O", 0.2237, 0.571, 0.3609], ["O", 0.9674, 0.3138, 0.3608], ["O", 0.8338, 0.9954, 0.6384], ["O", 0.8853, 0.9862, 0.349], ["O", 0.2315, 0.3618, 0.6834], ["Tm", 0.3512, 0.1281, 0.407], ["Tm", 0.047, 0.1739, 0.3865], ["Tm", 0.1501, 0.0101, 0.7345], ["O", 0.1214, 0.7526, 0.3461], ["Tm", 0.4408, 0.0049, 0.7726], ["O", 0.0037, 0.0401, 0.5613], ["Tm", 0.0585, 0.9835, 0.4868], ["H", 0.0462, 0.6118, 0.2836], ["H", 0.2298, 0.1035, 0.191], ["H", 0.8575, 0.6857, 0.2343], ["H", 0.3595, 0.5151, 0.2156], ["H", 0.5737, 0.1829, 0.8634], ["H", 0.8213, 0.5981, 0.8237], ["H", 0.2815, 0.5945, 0.9177], ["H", 0.945, 0.4431, 0.9076]]}, "definitions": "The barrier for holes is the channel's valence edge less the insulator's, and that for electrons is the insulator's conduction edge less the channel's. By our own rule, the glass's valence edge passes over one filled level for every 20 anions, which in oxides usually puts it 0.2 to 0.7 eV under the highest, and with nitrogen can put it further. Its conduction edge passes over up to as many empty levels that are spread over fewer than ten atoms.", "run_times": ["r²SCAN and HSE06 on the channel in our DFT code, 2 runs (3 to 12 atoms): 22 to 28 s each on 16 vCPUs (AMD EPYC, Intel Xeon).", "melt, quench and vibrations of the glass with PET-MAD, 6 runs (100 atoms): 1,040 to 2,305 s each on 4 vCPUs (AMD EPYC, Intel Xeon).", "r²SCAN relaxation of the glass in our DFT code, 6 runs (100 atoms): 101 to 878 s each on 16 vCPUs (AMD EPYC, Intel Xeon).", "levels of the glass in our DFT code, once with HSE06 and twice with dielectric-dependent PBE0, 6 runs (100 atoms): 205 to 472 s each on 16 vCPUs (AMD EPYC, Intel Xeon).", "melt and quench of the film with PET-MAD, 16 runs (122 atoms): 722 to 2,474 s each on 4 vCPUs (AMD EPYC, Intel Xeon).", "relaxation of the sheet on the film with PET-MAD and D3, 16 runs (158 atoms): 423 to 664 s each on 4 vCPUs (AMD EPYC).", "r²SCAN+rVV10 relaxation of the stack in our DFT code, 16 runs (158 atoms): 76 to 179 s each on 16 vCPUs (AMD EPYC, Intel Xeon)."]}